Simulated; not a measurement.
{"formula": "NaLi3Rh2O6", "space_group": "C2/m", "property": "Bader charges", "method": {"name": "r²SCAN, with Bader's analysis of the density", "program": "our DFT code", "known_error": "In our tests on over 100 crystals, our DFT code's and VASP's mean charges of an element differed by 0.01 e in the median, and by about 0.3 e at most, in perchlorates, where our DFT code's match a calculation with all the electrons."}, "notes": ["Sites are numbered by element in the order of the structure's list, and are given only where an element's atoms differ by 0.05 e or more.", "A Bader charge is not an oxidation state: in a salt it's usually smaller, and in an alloy it also counts how the atoms share the space.", "Our own script averages the atoms' charges, and gives any maximum of the density on a bond between two like atoms of a non-metal or metalloid to those atoms.", "Electrons between the atoms, as in an electride, count as an atom's unless the density has a maximum there.", "The remaining notes are on the crystal's structure and ground state.", "Without a U, r²SCAN can turn an insulating oxide or halide with moments into a metal.", "r²SCAN can give a metal moments that are too large, or that the real one lacks, and can choose the wrong order."], "caution": "The crystal's structure or ground state is in some doubt; see the notes after the results.", "values": {"mean_charges_e": {"Na": 0.86, "Li": 0.91, "Rh": 1.57, "O": -1.12}, "charges_of_unlike_sites_e": {"O1": -1.19, "O2": -1.08}, "mean_basin_volumes_Å3": {"Na": 6.8, "Li": 3.1, "Rh": 10.8, "O": 12.7}}, "structure": {"cell": {"a": 5.209, "b": 8.927, "c": 5.25, "beta": 110.79}, "sites": [["Na", "2a", 0, 0, 0], ["Li", "2d", 0, 0.5, 0.5], ["Li", "4g", 0, 0.3415, 0], ["Rh", "4h", 0, 0.1677, 0.5], ["O", "4i", 0.2468, 0, 0.7198], ["O", "8j", 0.2462, 0.1827, 0.2755]], "relaxed_in": "r²SCAN", "starting_structure": "a calculated one, made by putting other elements into a structure from the Materials Project or the Crystallography Open Database and relaxing it with the learned potential PET-OMat"}, "ground_state": {"method": "r²SCAN", "program": "our DFT code", "energy_above_hull_meV_per_atom": 16, "magnetic_order": "ferromagnetic", "kind_of_order_is_decided_in_this_method": false}, "notes_on_the_results": {"notes": ["The remaining notes are on the crystal's structure and ground state.", "The magnetic order is undecided, since the lowest states are too close to rank with confidence.", "The ground state leaves out spin–orbit coupling, which is strong on Rh, and can change or remove the moments, and with them the order and any gap."]}, "run_times": {"this_property": ["Our DFT code, r²SCAN single point with Bader charges (12 atoms, 1,152 k-points, spin-polarised): 1.9 min on 16 vCPUs (Intel Xeon)."]}}